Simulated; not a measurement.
{"formula": "C17H16HgO2S2", "space_group": "P2_1", "property": "refractive index and optical absorption", "method": {"name": "r²SCAN+rVV10 by independent particles, moved to HSE06's gap, without excitons, local fields, phonons or spin–orbit coupling", "program": "dft", "known_error": "In our tests on three crystals of molecules or rare-gas atoms the refractive index was 6 to 9% too high, partly because their relaxed cells are denser than the measured ones."}, "notes": ["Local fields, which are strong in a molecule or a molecular ion, would lower the index most along its bonds, and can halve the birefringence, though they hardly changed a carbonate's. If p, d or f levels of Hg form a band edge, spin–orbit coupling mixes them, which can brighten a weak or forbidden transition, though not one that parity forbids, and can shrink the spread between polarisations.", "The onsets rest on HSE06's gap, which is too narrow in such crystals, and leave out excitons, which lower a real edge and so take back much of that error, or reverse it. In our two tests, that gap lay 0.3 and 0.4 eV above the measured edge of absorption.", "The remaining notes are on the crystal's structure and ground state.", "In a crystal of molecules, the gap in r²SCAN+rVV10 was typically 35 to 45% narrower than by G₀W₀ in our tests."], "structure": {"cell": {"a": 11.492, "b": 5.239, "c": 12.836, "beta": 93.74}, "sites": [["Hg", "2a", 0.0108, 0.0083, 0.1292], ["H", "2a", -0.0139, 0.1784, 0.6742], ["H", "2a", 0.0778, 0.1835, 0.5061], ["H", "2a", 0.1271, 0.2823, 0.2975], ["H", "2a", 0.1749, 0.8568, 0.7687], ["H", "2a", 0.2222, 0.5195, 0.4698], ["H", "2a", 0.2118, 0.9251, 0.4037], ["H", "2a", 0.2629, 0.4275, 0.9353], ["H", "2a", 0.2687, 0.8578, 0.6009], ["H", "2a", 0.275, 0.2544, 0.817], ["H", "2a", 0.3894, 0.7308, 0.1212], ["H", "2a", 0.3966, 0.4309, 0.8736], ["H", "2a", 0.403, 0.3569, 0.5609], ["H", "2a", 0.4597, 0.4112, 0.1738], ["H", "2a", 0.4463, 0.0303, 0.552], ["H", "2a", 0.435, 0.1732, 0.6765], ["H", "2a", 0.4543, 0.5783, 0.7156], ["C", "2a", 0.0477, 0.3285, 0.6585], ["C", "2a", 0.0745, 0.5168, 0.7334], ["C", "2a", 0.1002, 0.3302, 0.5636], ["C", "2a", 0.1544, 0.7072, 0.7119], ["C", "2a", 0.1804, 0.5196, 0.5431], ["C", "2a", 0.2073, 0.7079, 0.6173], ["C", "2a", 0.2181, 0.2323, 0.2934], ["C", "2a", 0.2256, 0.5652, 0.1569], ["C", "2a", 0.2617, 0.9138, 0.0262], ["C", "2a", 0.2651, 0.0346, 0.3533], ["C", "2a", 0.2856, 0.3719, 0.2261], ["C", "2a", 0.2962, 0.7401, 0.1024], ["C", "2a", 0.3209, 0.315, 0.8897], ["C", "2a", 0.383, 0.9723, 0.3486], ["C", "2a", 0.4039, 0.312, 0.2252], ["C", "2a", 0.4534, 0.1172, 0.2865], ["C", "2a", 0.4581, 0.206, 0.5963], ["O", "2a", 0.1166, 0.5628, 0.1485], ["O", "2a", 0.4215, 0.77, 0.4066], ["S", "2a", 0.1232, 0.9984, 0.9773], ["S", "2a", 0.3795, 0.0498, 0.9651]], "relaxed_in": "r²SCAN+rVV10", "starting_structure": "a measured one from the Crystallography Open Database"}, "values": {"refractive_index_at_long_wavelengths": 1.97, "electronic_permittivity": 3.87, "refractive_index_at_589_nm": 2.09, "refractive_index_at_589_nm_by_polarisation": {"at 36° from a": 2.03, "along b": 2.09, "at 33° from c": 2.15}, "birefringence_at_long_wavelengths": 0.118, "birefringence_at_589_nm": 0.117, "abbe_number": 7.7, "onset_of_direct_absorption_at_1_per_μm_eV": 2.97, "onset_above_band_gap_eV": 0.02, "onset_of_direct_absorption_at_10_per_μm_eV": 3.0, "direct_absorption_at_589_nm_per_μm": 0, "efficiency_of_an_ideal_solar_cell_0.5_μm_thick_by_direct_absorption_percent": 4.9}, "ground_state": {"method": "r²SCAN+rVV10", "program": "dft", "energy_above_hull_meV_per_atom": 212, "magnetic_order": "none"}, "notes_on_the_results": {"notes": ["Every transition is moved up by 0.67 eV, which makes the least direct gap 2.97 eV, as in HSE06. That is also its band gap, to within 0.02 eV.", "The transition across r²SCAN+rVV10's least direct gap, at Γ, is weak: its Kane energy 2|p|²/m is 0.91 eV, as a mean over polarisations. That is summed over the 2 transitions within about 0.03 eV of the lowest. The first transition at that point whose mean Kane energy is 1 eV or more lies 0.43 eV higher. But absorption is strong just above that gap, so the transition across the least direct gap doesn't describe the edge.", "Some polarisation reaches 1 per μm at 2.97 eV, and at 3.22 eV all of them do, a spread of 0.24 eV. The first polarisation lies along b and the last at 16° from a, 90° apart.", "Up to 10 eV, the mean ε₂, smoothed by 0.1 eV, has peaks of 3.8 at 3.4 eV, 1.1 at 4.4 eV and 5.7 at 6.0 eV.", "Sunlight (AM1.5G) offers 2.1 mA/cm² above the band gap of 2.96 eV, of which a film 500 nm thick on a mirror, with no reflection at its front, absorbs 2.0. With only the radiative loss of a perfect absorber with that gap, a film's efficiency would be 4.9%.", "The remaining notes are on the crystal's structure and ground state.", "Its volume ends 8% smaller than in the measured structure from which it began. The calculation leaves out thermal and zero-point expansion."]}, "run_times": {"this_property": ["HSE06 single point with band energies (76 atoms, 12 k-points, bands at 5 k-points): 84 s on 32 vCPUs (Intel Xeon).", "r²SCAN+rVV10 single point with independent-particle optics (76 atoms, 24 k-points, 12-point k-mesh for the optics, 313 bands, k·p interpolation between the k-points): 72 s on 16 vCPUs (Intel Xeon).", "r²SCAN+rVV10 single point with independent-particle optics (76 atoms, 24 k-points, 1 k-point for the optics, 99 empty bands): 61 s on 16 vCPUs (Intel Xeon).", "Together these used 80 vCPU-minutes."]}}